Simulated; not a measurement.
{"formula": "Ag3CuS2", "space_group": "I4_1/amd", "property": "a U for most anions' p and metals' d shells, and the gap", "method": {"name": "ACBN0, starting from the crystal as relaxed in r²SCAN", "program": "Octopus 16.4; Quantum ESPRESSO 7.5", "run_in": "PBEsol+U by ACBN0", "as_run": ["Octopus calculated a U, less its J, for each shell below, from its own orbitals and occupations by ACBN0, self-consistently in PBEsol, without spin or spin–orbit coupling and with no atom moved."], "by_quantity": ["band gap: PBEsol with ACBN0's U's"], "in_general": "ACBN0 gives most anions' p shells and most metals' filled or filling d shells a U, from their Hartree–Fock energy, self-consistently in PBEsol without spin–orbit coupling. Its orbitals aren't orthogonalised, which can change gaps by 1 eV. A magnet starts from its ground state's order, and its orbitals' states aren't searched. On 67 crystals, four magnetic, our tests missed measured gaps by 0.5 eV on average, and by up to 2.4. Octopus calculates the U's and the bands, and Quantum ESPRESSO checks the gap with the same U's. Our own scripts read the gaps from them."}, "notes": ["Octopus calculated a U, less its J, for each shell below, from its own orbitals and occupations by ACBN0, self-consistently in PBEsol, without spin or spin–orbit coupling and with no atom moved.", "The band edges were sought on the k-mesh, and at the ground state's own edges and nearest valleys."], "structure": {"origin_choice": 2, "cell": {"a": 8.537, "c": 12.064}, "sites": [["Ag", "8c", 0, 0, 0], ["Ag", "16g", 0.3153, 0.5653, 0.875], ["Cu", "8e", 0, 0.25, 0.2245], ["S", "16h", 0, -0.0023, 0.2131]], "relaxed_in": "r²SCAN", "starting_structure": "a measured one from the Crystallography Open Database"}, "values": {"band_gap_by_ACBN0_in_eV": 0.49, "mean_U_of_the_most_electronegative_anion's_p_shell_by_ACBN0_in_eV": 1.3}, "notes_on_the_results": {"notes": ["Hubbard U: Ag1 4d 10.18, Ag2 4d 10.47, Cu 3d 6.51 to 6.61 and S 3p 1.28 eV. No other shell gets one. A state counts towards a U by its share on that shell, so the U is smaller, often by half, where the shell's band mixes with another.", "Band gap: those U's give 0.49 eV (Quantum ESPRESSO, which checks it, gives 0.49 eV). It is direct. In plain PBEsol, on the same structure, the gap is 0.06 eV."]}, "run_times": {"this_calculation": ["Octopus, PBEsol ACBN0 self-consistent DFT+U ground state with a second run without U (24 atoms, 2×2×2 k-mesh, 50×50×50 real-space grid): 4.4 h on 32 vCPUs (Intel Xeon)."]}}